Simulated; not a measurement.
{"material": "amorphous Si₄₈Al₄₀Ca₁₂ oxynitride with 11% N", "family": "silicate glasses and oxynitrides", "design": {"base": "Si", "second": "Al", "second_percent": 40, "third": "Ca", "third_percent": 12, "fourth": null, "fourth_percent": 0, "nitrogen": 11}, "nominal_atomic_percent": {"Al": 15.43, "Ca": 4.63, "N": 6.76, "O": 54.67, "Si": 18.52}, "method": "One cell of this glass, which learned potentials quenched from the melt and DFT then relaxed. One cell's values scatter about the glass's. Springs kept the hot anions from pairing. So fast a quench leaves more disorder than a real glass has, and the composition may really crystallise or unmix. VASP then calculated the cells in r²SCAN+rVV10 at one k-point, without spin. A cell counts as relaxed if no force is over 0.15 eV/Å. A learned potential proposes how the ions follow a strain or a field, and directions in which it slides are pinned. That can leave one cell's modulus a fifth too high. The moduli are Voigt's averages, an upper bound. Neighbours are counted within 1.32 times the cation's usual distance to its three nearest anions, and their means are over the cations. The mean bond length averages each kind of bond's median. The formation energy is from the elements' crystals and molecules, whose runs had their own cutoff and k-meshes, with no correction. The electrons' responses are plain r²SCAN's. The spectrum is of independent electrons on a finer mesh, with the empty bands raised by HSE06's shift. Tauc's line is fitted where α is 30,000 to 200,000 per cm, and no gap is given where it ends well below the cells' lowest transitions. The index is at 633 nm, from ε∞ in a finite field, with that spectrum's dispersion.", "check_against_measurements": {"summary": "Against measurements on dense films and bulk glasses of oxides and oxynitrides, this method's mean error, and its root-mean-square error in a change, were: density 1% low and 5% (45 cases); Young's modulus 18% low and 21% (29 cases); index 1% high and 3% (34 cases); dielectric constant κ 3% low and 37% (76 cases); Tauc gap 13% low and 23% (31 cases, and 1 with no value). Over amorphous materials of all sorts, they were 1% high and 2% for 50 bond lengths, and 1% high and 13% for 53 coordination numbers. No formation energy or thermal conductivity was compared.", "properties": {"density": {"bar": "met", "least_change_taken_as_resolved": "12%"}, "Young's modulus": {"bar": "missed, with an error in a change of 21% (23% among films), against a bar of 11% and 64% for predicting no change", "least_change_taken_as_resolved": "26%"}, "refractive index": {"bar": "missed, with an error in a change of 4.1% among films, against a bar of 3.5% and 19% for predicting no change", "least_change_taken_as_resolved": "7%"}, "dielectric constant κ": {"bar": "missed, with an error in a change of 37% (45% among films), against a bar of 15% and 90% for predicting no change", "least_change_taken_as_resolved": "57%"}, "Tauc gap": {"bar": "missed, with an error in a change of 23%, against a bar of 9% and 39% for predicting no change", "least_change_taken_as_resolved": "26%"}, "mean bond length": {"bar": "missed, with an error in a change of 2.7% among films, against a bar of 2% and 22% for predicting no change", "least_change_taken_as_resolved": "4%"}, "mean coordination number": {"bar": "missed, with an error in a change of 13% (15% among films), against a bar of 10% and 69% for predicting no change", "least_change_taken_as_resolved": "17%"}}}, "atoms_in_the_cell": {"Al": 15, "Ca": 5, "N": 7, "O": 55, "Si": 19}, "density_g_per_cm3": 2.731, "youngs_modulus_gpa": 103.414, "mean_coordination": 4.308, "mean_bond_length_angstrom": 1.825, "formation_energy_ev_per_atom": -2.877, "static_dielectric_constant": 7.515, "refractive_index": 1.631, "tauc_gap_ev": 5.998, "bulk_modulus_gpa": 69.458, "shear_modulus_gpa": 41.304, "electronic_dielectric_constant": 2.619, "hse06_gap_between_levels_at_gamma_ev": 4.645, "failures": [], "structure_from_the_learned_potential": {"cubic_cell_side_angstrom": 10.88, "positions_angstrom": {"Al": [[2.332, 2.115, 5.212], [0.915, 0.838, 2.59], [2.643, 9.483, 2.013], [5.943, 1.091, 7.082], [4.248, 6.204, 6.06], [8.262, 6.756, 0.069], [8.467, 7.417, 6.484], [3.661, 8.222, 10.237], [3.81, 1.642, 2.796], [3.778, 9.133, 7.09], [4.884, 8.049, 4.104], [8.882, 8.857, 1.617], [3.599, 2.53, 8.46], [2.216, 7.882, 4.737], [2.906, 1.514, 0.395]], "Ca": [[7.698, 4.292, 5.586], [2.408, 4.643, 3.187], [1.486, 10.164, 9.386], [9.394, 0.704, 6.508], [7.134, 4.11, 1.187]], "N": [[0.49, 7.662, 4.146], [2.257, 9.1, 6.084], [2.234, 8.593, 0.518], [4.964, 7.909, 6.016], [2.825, 4.102, 8.951], [8.619, 6.692, 4.713], [5.227, 10.379, 6.904]], "O": [[10.777, 10.183, 5.133], [3.877, 3.002, 4.197], [6.93, 0.12, 10.613], [2.244, 1.309, 3.589], [5.999, 6.955, 3.448], [0.376, 5.506, 8.641], [6.078, 2.311, 5.774], [2.976, 1.302, 9.562], [0.157, 10.408, 7.651], [5.235, 5.159, 8.432], [0.665, 7.877, 9.497], [3.336, 9.088, 8.758], [5.989, 9.519, 4.43], [7.579, 1.355, 7.838], [1.674, 0.894, 6.201], [5.206, 4.749, 5.711], [3.178, 6.374, 4.622], [10.065, 7.486, 7.179], [7.473, 3.981, 8.249], [7.391, 6.315, 7.382], [8.144, 7.137, 1.997], [10.733, 5.364, 5.577], [3.306, 0.197, 1.549], [5.121, 8.93, 10.867], [7.931, 1.978, 1.78], [1.078, 1.316, 0.789], [5.387, 2.219, 8.454], [9.565, 1.602, 10.606], [10.561, 5.399, 3.013], [3.375, 8.658, 3.405], [8.857, 10.756, 1.347], [9.571, 2.946, 5.757], [0.828, 6.079, 0.761], [5.297, 0.952, 3.278], [7.271, 2.503, 10.368], [0.847, 3.458, 7.177], [3.175, 6.262, 7.406], [6.516, 9.811, 2.024], [3.526, 2.772, 1.458], [1.24, 3.412, 4.706], [7.672, 9.0, 6.433], [10.237, 1.349, 3.127], [6.922, 5.8, 10.23], [7.788, 0.467, 3.886], [1.001, 9.946, 2.761], [9.3, 9.277, 3.266], [3.667, 6.505, 10.061], [7.408, 4.809, 3.264], [3.594, 2.612, 6.587], [0.516, 3.03, 9.64], [9.091, 5.212, 0.693], [10.369, 8.278, 0.923], [0.083, 3.571, 1.284], [7.78, 8.586, 0.14], [9.176, 6.866, 9.502]], "Si": [[8.064, 1.183, 0.289], [0.07, 3.773, 5.791], [1.162, 4.12, 8.616], [10.511, 5.149, 1.403], [6.365, 10.696, 3.37], [7.529, 6.428, 3.365], [1.085, 10.275, 6.323], [8.802, 0.867, 2.68], [10.486, 6.946, 8.627], [10.284, 6.353, 4.359], [0.829, 7.686, 0.268], [6.81, 5.473, 8.634], [6.111, 9.194, 6.121], [6.495, 9.558, 0.383], [3.68, 5.568, 8.779], [6.991, 2.544, 8.792], [0.006, 2.43, 0.126], [4.761, 3.219, 5.558], [10.777, 9.202, 3.822]]}}, "structure_relaxed_by_dft": {"cubic_cell_side_angstrom": 10.877, "positions_angstrom": {"Al": [[2.35, 2.111, 5.209], [0.914, 0.846, 2.593], [2.64, 9.483, 2.017], [5.945, 1.092, 7.085], [4.243, 6.2, 6.055], [8.256, 6.752, 0.073], [8.464, 7.427, 6.481], [3.657, 8.216, 10.236], [3.807, 1.634, 2.788], [3.775, 9.128, 7.089], [4.871, 8.035, 4.11], [8.88, 8.866, 1.609], [3.594, 2.519, 8.452], [2.213, 7.879, 4.73], [2.893, 1.514, 0.386]], "Ca": [[7.714, 4.293, 5.568], [2.428, 4.619, 3.156], [1.468, 10.152, 9.39], [9.402, 0.713, 6.521], [7.115, 4.118, 1.202]], "N": [[0.486, 7.663, 4.143], [2.254, 9.092, 6.081], [2.241, 8.563, 0.533], [4.961, 7.907, 6.024], [2.826, 4.091, 8.962], [8.623, 6.696, 4.716], [5.221, 10.378, 6.91]], "O": [[10.777, 10.188, 5.133], [3.893, 2.992, 4.189], [6.921, 0.125, 10.613], [2.249, 1.304, 3.594], [6.009, 6.963, 3.459], [0.388, 5.51, 8.63], [6.094, 2.31, 5.772], [2.964, 1.292, 9.552], [0.165, 10.418, 7.651], [5.239, 5.148, 8.42], [0.67, 7.873, 9.496], [3.325, 9.076, 8.755], [5.968, 9.52, 4.427], [7.583, 1.356, 7.844], [1.703, 0.89, 6.204], [5.211, 4.754, 5.704], [3.19, 6.38, 4.603], [10.062, 7.493, 7.177], [7.482, 3.982, 8.242], [7.39, 6.324, 7.377], [8.148, 7.143, 1.994], [10.732, 5.36, 5.585], [3.294, 0.199, 1.542], [5.112, 8.929, 10.864], [7.925, 1.987, 1.791], [1.066, 1.315, 0.793], [5.384, 2.224, 8.456], [9.548, 1.615, 10.592], [10.547, 5.395, 3.024], [3.372, 8.659, 3.404], [8.857, 10.766, 1.342], [9.576, 2.939, 5.741], [0.809, 6.073, 0.764], [5.299, 0.953, 3.255], [7.254, 2.51, 10.378], [0.84, 3.446, 7.182], [3.169, 6.237, 7.4], [6.527, 9.796, 2.019], [3.494, 2.775, 1.462], [1.263, 3.417, 4.709], [7.665, 9.005, 6.423], [10.238, 1.356, 3.134], [6.917, 5.804, 10.223], [7.783, 0.459, 3.888], [1.001, 9.951, 2.759], [9.295, 9.287, 3.258], [3.677, 6.499, 10.054], [7.415, 4.813, 3.269], [3.606, 2.613, 6.582], [0.508, 3.043, 9.65], [9.072, 5.205, 0.704], [10.367, 8.293, 0.918], [0.073, 3.564, 1.3], [7.778, 8.581, 0.129], [9.186, 6.85, 9.512]], "Si": [[8.053, 1.188, 0.296], [0.08, 3.767, 5.786], [1.166, 4.118, 8.618], [10.494, 5.142, 1.416], [6.362, 10.686, 3.362], [7.538, 6.437, 3.367], [1.094, 10.274, 6.319], [8.801, 0.875, 2.69], [10.488, 6.944, 8.624], [10.286, 6.355, 4.369], [0.825, 7.682, 0.273], [6.813, 5.473, 8.627], [6.1, 9.198, 6.117], [6.492, 9.552, 0.377], [3.682, 5.549, 8.775], [6.989, 2.548, 8.795], [10.873, 2.431, 0.131], [4.776, 3.22, 5.551], [10.773, 9.207, 3.82]]}}, "run_times": ["melt and quench on the learned potential PET-MAD-S 1.6 (with VASP's single points, to correct its pressure), 6 runs (98 to 104 atoms): 5,871 to 11,592 s each on 4 vCPUs (AMD EPYC).", "r²SCAN+rVV10 relaxation in VASP, 6 runs (98 to 104 atoms): 281 to 499 s each on 16 vCPUs (AMD EPYC, Intel Xeon).", "r²SCAN response to a field in VASP, 4 runs (98 to 101 atoms): 882 to 1,683 s each on 16 vCPUs (AMD EPYC, Intel Xeon).", "r²SCAN+rVV10 force constants in VASP, 4 runs (98 to 101 atoms): 496 to 808 s each on 16 vCPUs (AMD EPYC, Intel Xeon).", "r²SCAN+rVV10 elastic constants in VASP, 6 runs (98 to 104 atoms): 701 to 1,183 s each on 16 vCPUs (AMD EPYC, Intel Xeon).", "HSE06 levels in VASP, 4 runs (98 to 101 atoms): 101 to 158 s each on 16 vCPUs (AMD EPYC, Intel Xeon).", "r²SCAN optical spectrum in VASP, 4 runs (98 to 101 atoms): 529 to 674 s each on 16 vCPUs (AMD EPYC, Intel Xeon)."]}